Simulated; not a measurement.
{"formula": "Na3Mn2Cl8", "space_group": "C2/m", "property": "relaxed structure and formation energy", "method": {"name": "r²SCAN+U+rVV10 (U = 1.7 eV on Mn)", "program": "dft", "known_error": "On oxides and halides with a U in our tests, it missed measured formation enthalpies by 0.03 eV per atom and volumes by 2% on average. Its competing phases and elements may have used any of our builds. Put on one zero, their energies agreed within 0.13 meV per atom in nine of ten, but about one magnetic run in fifty ended in another state."}, "notes": ["A learned potential took the relaxation's first steps, and DFT finished it. No distortion of lower symmetry was looked for, except any that an order of spins or orbitals brings, so the crystal may be unstable against one.", "The hull is built from a list of measured and predicted phases of these elements, in the same method. Most of those were relaxed by a learned potential and then loosely by DFT, which in a few left the potential's cell as it was.", "The energies of the metals with a U, and of O₂, F₂ and Cl₂, each have a shift that is fitted to measured formation enthalpies.", "The states at the Fermi level are averaged over about 0.1 eV.", "A label such as Na1 counts that element's sites, in the structure's order.", "The formation energy is relative to bcc Na, Mn's fitted energy and Cl₂'s fitted energy.", "r²SCAN+U+rVV10 can choose the wrong magnetic order, or give one to a crystal that really has none."], "caution": "Some of these results are doubtful; see the notes after them.", "values": {"formation_energy_eV_per_atom": -1.674, "energy_above_hull_meV_per_atom": 56, "band_gap_eV": 0.0, "states_at_fermi_level_per_eV_per_atom": 0.53, "unenhanced_sommerfeld_coefficient_mJ_per_K2_per_mol_of_atoms": 1.25, "density_g_per_cm3": 2.56, "volume_Å3_per_atom": 23.08, "magnetic_order": "ferromagnetic", "kind_of_order_is_decided_in_this_method": true, "net_moment_μB_per_formula_unit": 9.0, "dimensions_of_bonding": 3, "is_polar": false, "nearest_neighbours_Å": {"Mn–Cl": 2.34, "Na–Cl": 2.68}, "neighbours": {"Na1": "6 Cl at 2.80 Å [NaCl₆ octahedron, angles 83 to 97°]", "Na2": "6 Cl (2 at 2.68, 2 at 2.71 and 2 at 2.73 Å) [NaCl₆ octahedron, angles 80 to 101°]", "Mn": "6 Cl at 2.34 to 2.58 Å [MnCl₆ octahedron, uneven bonds, angles 86 to 96°]", "Cl1": "1 Mn at 2.39 Å and 3 Na (2 at 2.73 and 1 at 2.80 Å)", "Cl2": "1 Mn at 2.34 Å and 2 Na at 2.68 Å", "Cl3": "2 Mn at 2.56 and 2.58 Å and 2 Na at 2.71 and 2.80 Å"}, "shortest_distances_of_other_pairs_Å": {"Na–Na": 3.63, "Na–Mn": 3.75, "Mn–Mn": 3.77}, "lowest_mixture_of_other_formulas": [{"formula": "Na6MnCl8", "space_group": "Fm-3m", "share_of_atoms": 0.577, "formation_energy_eV_per_atom": -2.003, "structure_is_from": "the Materials Project"}, {"formula": "MnCl3", "space_group": "P-1", "share_of_atoms": 0.308, "formation_energy_eV_per_atom": -1.253, "structure_is_by_analogy": true}, {"formula": "MnCl2", "space_group": "R-3m", "share_of_atoms": 0.115, "formation_energy_eV_per_atom": -1.635, "structure_is_from": "the Materials Project"}], "energy_above_that_mixture_meV_per_atom": 56}, "structure": {"cell": {"a": 13.132, "b": 7.536, "c": 6.343, "beta": 107.05}, "sites": [["Na", "2a", 0, 0, 0], ["Na", "4h", 0, 0.2592, 0.5], ["Mn", "4i", 0.2506, 0, 0.502], ["Cl", "4i", 0.1332, 0, 0.7271], ["Cl", "4i", 0.3607, 0, 0.2712], ["Cl", "8j", 0.1413, 0.2467, 0.263]], "relaxed_in": "r²SCAN+U+rVV10 (U = 1.7 eV on Mn)", "before_relaxation": {"source": "a calculated one from the Alexandria database", "space_group": "C2/m", "cell": {"a": 12.849, "b": 9.079, "c": 6.859, "beta": 99.49}, "sites": [["Na", "2a", 0, 0, 0], ["Na", "4h", 0, 0.2581, 0.5], ["Mn", "4i", 0.209, 0, 0.3968], ["Cl", "4i", 0.1286, 0, 0.671], ["Cl", "4i", 0.3763, 0, 0.3329], ["Cl", "8j", 0.1343, 0.2059, 0.2319]]}}, "notes_on_the_results": {"notes": ["The crystal's relaxation moved far from the starting structure.", "Through its 6 Cl, Na1 shares edges with 4 Na and 2 Mn, and corners with 6 Mn. Through its 6 Cl, Na2 shares edges with 4 Na and 4 Mn. Through its 6 Cl, Mn shares edges with 5 Na and 2 Mn, and corners with 3 Na.", "Occupations of the d shells' natural orbitals, out of 1 for each spin, with U = 1.7 eV on Mn: Mn, majority 1.00 × 3, 0.99, 0.83 and minority 0.15, 0.10, 0.04 × 2, 0.02.", "The electrons with a U may settle in several states, and this is the lowest that a search found in this cell.", "The crystal comes out as a metal with its U, which suits insulators: a U favours moments, and an order of charges or orbitals that would open a gap can be missed."]}, "run_times": {"relaxation_and_ground_state": ["The learned potential PET-OMat, first guess at the structure, which DFT may not use (13 atoms): 8 s on 4 vCPUs (Intel Xeon).", "r²SCAN+U+rVV10 single point, 23 runs (spin-polarised): from 9 s to 55 s (both of those: 13 atoms, 72 k-points, light settings) on 4 vCPUs, summing to 11 min.", "r²SCAN+U+rVV10 single point, 6 runs (spin-polarised): from 6 s (13 atoms, 60 k-points, light settings) to 59 s (52 atoms, 80 k-points) on 16 vCPUs (AMD EPYC), summing to 2.8 min.", "r²SCAN+U+rVV10 search for the lowest filling of the orbitals, 2 runs (13 atoms, spin-polarised, light settings): 18 s (9 k-points) and 35 s (8 k-points) on 4 vCPUs.", "r²SCAN+U+rVV10 relaxation, 2 runs (13 atoms, spin-polarised): 16 s (135 k-points, 2 steps) and 66 s (105 k-points, 9 steps) on 16 vCPUs.", "r²SCAN+U+rVV10 single point with band energies (13 atoms, 320 k-points, bands at 229 k-points, spin-polarised): 4 s on one H100 GPU.", "r²SCAN+U+rVV10 single point with band energies (13 atoms, 320 k-points, bands at 5 k-points, spin-polarised): 23 s on 16 vCPUs (AMD EPYC).", "Together these used 2.0 vCPU-hours and 4 s of an H100."]}}